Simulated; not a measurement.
{"formula": "Rb2PmHoS4", "space_group": "P2/m", "property": "relaxed structure and formation energy", "method": {"name": "r²SCAN+rVV10", "program": "our DFT code"}, "notes": ["A learned potential took the relaxation's first steps, and DFT finished it. No distortion of lower symmetry was looked for, except any that an order of spins or orbitals brings, so the crystal may be unstable against one.", "The hull is built from a list of measured and predicted phases of these elements, in the same method. Most of those were relaxed by a learned potential and then loosely by DFT, which in a few left the potential's cell as it was.", "The density takes Pm's mass number as 145.", "A label such as Rb1 counts that element's sites, in the structure's order.", "The formation energy is relative to bcc Rb, double hcp Pm, hcp Ho (taken without spin, though weak 5d moments would lower that metal by about 20 meV per atom in r²SCAN with 4f frozen) and orthorhombic S₈.", "Our list of phases has no other structure of this formula, so none was compared.", "Pm and Ho are calculated as trivalent, with their 4f electrons held in the core, so those moments and levels are left out. Their PAW files are pslibrary's, regenerated with an added f projector that was set by agreement with VASP.", "Holding 4f in the core leaves false steps in formation energy from one lanthanide to the next. The energy above the hull mostly cancels these steps. A frozen 4f shell overstates the lanthanides' contraction. In our r²SCAN tests against measured cells, insulators' volumes were typically 2% too large with Pr or Nd and 1 to 2% too small with Dy to Tm, against 0.5% too large with Y, La or Lu.", "Promethium has no stable isotope, so this crystal is radioactive.", "The gap in r²SCAN+rVV10 is usually too narrow, but the 4f levels that are left out, above all Pr's and Tb's, can really lie inside a wide gap, and make the real one narrower still."], "structure": {"cell": {"a": 7.085, "b": 4.089, "c": 7.975, "beta": 107.21}, "sites": [["Rb", "1a", 0, 0, 0], ["Rb", "1e", 0.5, 0.5, 0], ["Pm", "1f", 0, 0.5, 0.5], ["Ho", "1g", 0.5, 0, 0.5], ["S", "2m", 0.24, 0, 0.6973], ["S", "2n", 0.2759, 0.5, 0.3058]], "relaxed_in": "r²SCAN+rVV10", "before_relaxation": {"source": "a calculated one from the Alexandria database", "space_group": "P2/m", "cell": {"a": 7.151, "b": 4.127, "c": 8.059, "beta": 107.17}, "sites": [["Rb", "1a", 0, 0, 0], ["Rb", "1e", 0.5, 0.5, 0], ["Pm", "1f", 0, 0.5, 0.5], ["Ho", "1g", 0.5, 0, 0.5], ["S", "2m", 0.2385, 0, 0.695], ["S", "2n", 0.276, 0.5, 0.3078]]}}, "values": {"formation_energy_eV_per_atom": -2.159, "energy_above_hull_meV_per_atom": 5, "band_gap_eV": 2.54, "gap_is_direct": true, "least_direct_gap_eV": 2.54, "density_g_per_cm3": 4.58, "volume_Å3_per_atom": 27.59, "magnetic_order_without_4f_moments": "none", "dimensions_of_bonding": 3, "is_polar": false, "nearest_neighbours_Å": {"Ho–S": 2.75, "Pm–S": 2.82, "Rb–S": 3.28}, "neighbours": {"Rb1": "6 S at 3.34 Å [RbS₆ octahedron, angles 76 to 104°]", "Rb2": "6 S at 3.28 Å [RbS₆ octahedron, angles 75 to 105°]", "Pm": "6 S (4 at 2.82 and 2 at 2.83 Å) [PmS₆ octahedron, angles 85 to 95°]", "Ho": "6 S (2 at 2.75 and 4 at 2.76 Å) [HoS₆ octahedron, angles 85 to 95°]", "S1": "1 Ho at 2.75 Å, 2 Pm at 2.82 Å and 3 Rb (2 at 3.28 and 1 at 3.34 Å)", "S2": "2 Ho at 2.76 Å, 1 Pm at 2.83 Å and 3 Rb (1 at 3.28 and 2 at 3.34 Å)"}, "lowest_mixture_of_other_formulas": [{"formula": "RbHoS2", "space_group": "R-3m", "share_of_atoms": 0.5, "formation_energy_eV_per_atom": -2.183, "structure_is_from": "the Materials Project"}, {"formula": "RbPmS2", "space_group": "R-3m", "share_of_atoms": 0.5, "formation_energy_eV_per_atom": -2.145, "structure_is_by_analogy": true}], "energy_above_that_mixture_meV_per_atom": 5}, "notes_on_the_results": {"notes": ["Through its 6 S, Pm shares edges with 2 Pm and 4 Ho. Through its 6 S, Ho shares edges with 4 Pm and 2 Ho. That count leaves out Rb.", "No moments survive from a start with parallel spins.", "The band gap is direct, at Γ. The conduction bands are as low at the zone-boundary point k = (0.5, 0.5, −0.5), to within 0.01 eV. Here k is in the reciprocal axes of the conventional cell."], "on_the_method": {"known_error": "On compounds with a large volume per atom in our tests, it missed measured formation enthalpies by 0.06 eV per atom and volumes by 1.7% on average. Its competing phases and elements may have used any of our builds. Put on one zero, their energies agreed within 0.13 meV per atom in nine of ten, but about one magnetic run in fifty ended in another state."}}, "run_times": {"relaxation_and_ground_state": ["The learned potential PET-OMat, first guess at the structure, which DFT may not use (8 atoms): 11 s on 4 vCPUs (AMD EPYC).", "Our DFT code, r²SCAN+rVV10 single point, 2 runs (8 atoms): 11 s (48 k-points, spin-polarised) and 13 s (168 k-points) on 4 vCPUs (Intel Xeon).", "Our DFT code, r²SCAN+rVV10 relaxation (8 atoms, 48 k-points, 4 steps): 12 s on 4 vCPUs (Intel Xeon).", "Our DFT code, r²SCAN+rVV10 single point with band energies (8 atoms, 48 k-points, bands at 96 k-points): 7 s on 16 vCPUs (Intel Xeon).", "Our DFT code, r²SCAN+rVV10 single point with band energies (8 atoms, 48 k-points, bands at 21 k-points): 10 s on 4 vCPUs (Intel Xeon).", "Together these used 5.7 vCPU-minutes."]}}